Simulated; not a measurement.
{"formula": "Nb6O13", "space_group": "C2/m", "property": "relaxed structure and formation energy", "method": {"name": "r²SCAN", "program": "dft", "known_error": "On oxides and halides in our tests, it missed measured formation enthalpies by 0.07 eV per atom and volumes by 1% on average. Its competing phases and elements may have used any of our builds. Put on one zero, their energies agreed within 0.13 meV per atom in nine of ten, but about one magnetic run in fifty ended in another state."}, "notes": ["A learned potential took the relaxation's first steps, and DFT finished it. No distortion of lower symmetry was looked for, except any that an order of spins or orbitals brings, so the crystal may be unstable against one.", "The hull is built from a list of measured and predicted phases of these elements, in the same method. Most of those were relaxed by a learned potential and then loosely by DFT, which in a few left the potential's cell as it was.", "In our tests the cohesive energies of 22 transition metals missed by 0.4 eV per atom on average, and a compound carries its elements' errors in proportion.", "The states at the Fermi level are averaged over about 0.1 eV.", "A label such as Nb1 counts that element's sites, in the structure's order.", "The formation energy is relative to bcc Nb and O₂ molecules."], "values": {"formation_energy_eV_per_atom": -2.799, "energy_above_hull_meV_per_atom": 32, "cohesive_energy_eV_per_atom": 6.77, "band_gap_eV": 0.0, "states_at_fermi_level_per_eV_per_atom": 0.35, "unenhanced_sommerfeld_coefficient_mJ_per_K2_per_mol_of_atoms": 0.83, "density_g_per_cm3": 4.9, "volume_Å3_per_atom": 13.66, "magnetic_order": "none", "dimensions_of_bonding": 3, "is_polar": false, "nearest_neighbours_Å": {"Nb–O": 1.76}, "neighbours": {"Nb1": "6 O at 2.01 to 2.29 Å and 1 Nb at 2.59 Å [NbO₆ octahedron, uneven bonds, angles 74 to 106°]", "Nb2": "6 O at 1.81 to 2.23 Å [NbO₆ octahedron, uneven bonds, angles 74 to 104°]", "Nb3": "6 O (5 at 1.76 to 2.11 and 1 at 2.48 Å) [NbO₆ octahedron, uneven bonds, angles 75 to 104°]", "O1": "2 Nb at 1.92 Å (180° apart)", "O2 and O7": "3 Nb at 1.91 to 2.14 Å", "O3 and O4": "2 Nb (1 at 1.76 to 1.81 and 1 at 2.06 to 2.18 Å) (176 to 179° apart)", "O5": "4 Nb (2 at 2.02, 1 at 2.29 and 1 at 2.48 Å, the nearest two 145° apart)", "O6": "3 Nb (2 at 2.01 and 1 at 2.23 Å)"}, "lowest_mixture_of_other_formulas": [{"formula": "NbO2", "space_group": "I4_1/a", "share_of_atoms": 0.568, "formation_energy_eV_per_atom": -2.793, "structure_is_from": "the Materials Project"}, {"formula": "Nb12O29", "space_group": "C2/m", "share_of_atoms": 0.432, "formation_energy_eV_per_atom": -2.881, "structure_is_from": "the Materials Project"}], "energy_above_that_mixture_meV_per_atom": 32}, "structure": {"cell": {"a": 13.028, "b": 3.858, "c": 10.605, "beta": 103.14}, "sites": [["Nb", "4i", 0.0791, 0, 0.599], ["Nb", "4i", 0.1408, 0, 0.9736], ["Nb", "4i", 0.2109, 0, 0.3552], ["O", "2a", 0, 0, 0], ["O", "4i", 0.0752, 0, 0.3958], ["O", "4i", 0.1068, 0, 0.7983], ["O", "4i", 0.1813, 0, 0.1847], ["O", "4i", 0.2543, 0, 0.5955], ["O", "4i", 0.3157, 0, 0.0048], ["O", "4i", 0.3769, 0, 0.3991]], "relaxed_in": "r²SCAN", "before_relaxation": {"source": "a guess, made by putting other elements into another crystal's structure, and relaxing or resizing it with learned potentials", "space_group": "C2/m", "cell": {"a": 12.386, "b": 4.003, "c": 10.545, "beta": 100.66}, "sites": [["Nb", "4i", 0.0958, 0, 0.6245], ["Nb", "4i", 0.1495, 0, 0.9899], ["Nb", "4i", 0.2213, 0, 0.3613], ["O", "2a", 0, 0, 0], ["O", "4i", 0.0699, 0, 0.4138], ["O", "4i", 0.1222, 0, 0.8051], ["O", "4i", 0.1819, 0, 0.1909], ["O", "4i", 0.2611, 0, 0.5898], ["O", "4i", 0.3235, 0, 0.0024], ["O", "4i", 0.3948, 0, 0.3873]]}}, "notes_on_the_results": {"notes": ["Through its 6 O, Nb1 shares edges with 4 Nb, and corners with 4 Nb (Nb–O–Nb 147 to 176°). Through its 6 O, Nb2 shares edges with 2 Nb, and corners with 5 Nb (Nb–O–Nb 148 to 180°). Through its 6 O, Nb3 shares edges with 5 Nb, and corners with 4 Nb (Nb–O–Nb 145 to 179°).", "Another structure of this formula, one built by analogy with a form of V₆O₁₃, in space group C2/m too but with its atoms arranged differently, lies 14 meV per atom above the crystal.", "This is the lowest state found from 24 collinear starts. With the two compared states relaxed and with the full k-points, this state lies 182 meV per magnetic atom below parallel spins. The atoms that count as magnetic here are 1/3 of the Nb."]}, "run_times": {"relaxation_and_ground_state": ["The learned potential PET-MAD, first guess at the structure, which DFT may not use (19 atoms): 14 s on 4 vCPUs (Intel Xeon).", "r²SCAN single point, 2 runs (19 atoms): 10 s (80 k-points, light settings) and 12 s (40 k-points, spin-polarised) on 4 vCPUs (AMD EPYC).", "r²SCAN single point, 44 runs: from 6 s (19 atoms, 80 k-points, spin-polarised, light settings) to 2.3 min (76 atoms, 24 k-points, spin-polarised, light settings) on 16 vCPUs (AMD EPYC), summing to 16 min.", "r²SCAN relaxation, 11 runs: from 37 s (19 atoms, 180 k-points, 19 steps) to 7.5 min (76 atoms, 48 k-points, spin-polarised, 9 steps) on 16 vCPUs (AMD EPYC), summing to 31 min.", "r²SCAN single point, 2 runs (38 atoms, 40 k-points, spin-polarised, light settings): 36 to 37 s each on 16 vCPUs (AMD EPYC).", "r²SCAN single point with band energies (19 atoms, 180 k-points, bands at 236 k-points): 19 s on 16 vCPUs (AMD EPYC).", "Together these used 13 vCPU-hours."]}}